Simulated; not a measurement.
{"series": "A film of a polar (Pca2₁) fluorite-type crystal (001), 8 cation planes thick, at the polar bulk's lattice, between Ti-ended TiN(111) electrodes, with 1/2 O added for each outermost cation at the top face", "what_changes": "the film", "about": "These values are gathered from the members' own records, and the series may have further members that aren't given here. A pair of members is compared in the methods that have both. The methods disagree on it if two put it in opposite orders, each by more than any stated margin, and it's otherwise too close to tell if one is within that margin. Signs are counted likewise. A percentage is null where the mean size is within the margin. Agreement between methods doesn't show that they're right.", "quantities": [{"quantity": "the electron barrier at the top electrode, with the polarisation pointing towards it, with HSE06's band edges, in eV", "methods_and_checks": ["Each is a shorted, periodic stack at 0 K, relaxed in r²SCAN+rVV10 in VASP from one domain, with interfaces that the learned potential PET-MAD proposed. The other methods are single points on that structure. The electrodes are strained onto the film, by amounts and in cells that can differ between members. An alloy is one ordered arrangement. A stack with an electrode of pure Fe, Co or Ni has collinear spin, and any other has no spin, even if it's magnetic. A barrier is the distance from the Fermi level to the film's band edge, extrapolated to its outermost cations along the straight line of the electrostatic potential at its middle's atoms, whose slope is the field. In a polar (001) fluorite that line is fitted with a tail from each face, which falls to 31% a plane, so its field is the one that the middle would have without the faces' distortions. The values with HSE06's edges are r²SCAN+rVV10's, moved by HSE06's shift of the edge in the film's bulk, so for one bulk their changes are r²SCAN+rVV10's own. These ideal interfaces miss our marks against measured ones, which are rough, oxidised and full of defects. Our 52 barriers with HSE06's edges are a mean of 0.6 eV (28%) off, counting three that we couldn't calculate as wholly wrong, and their changes between electrodes 0.47 eV (94%), with 71% of signs right. In GaN the Fermi level always came out too near the valence band, by up to 1.2 eV. In our own tests, HSE06 in the whole stack differed from its edges alone by a mean of 0.15 eV, and by up to 0.7 (25%). An electrode twice as thick moved two stacks' barriers by up to 0.07 eV (3%), and Quantum ESPRESSO matched VASP's PBEsol barriers to a mean of 0.01 eV (under 1%). Faces of nearly the same energy can have very different barriers, and the search can miss a lower one. Between HfO₂, Hf₀.₅Zr₀.₅O₂ and ZrO₂ on one electrode, beyond the usual shift between those films, 30% of the barriers differed by over 0.25 eV (14% of their mean), and the worst by 2.5 eV, which can reverse the change on switching. So such a difference may come from the face that was found, and not from the film or electrode."], "members": [{"member": "HfO₂", "note": "Its cell has 79 Å², with an electrode strained by up to 1%. The film is reconstructed at the face that the polarisation points towards, which can move a barrier by several tenths of an eV.", "HSE06's edges on r²SCAN+rVV10's line-up": 1.29}, {"member": "Hf₀.₅Zr₀.₅O₂", "note": "Its cell has 79 Å², with an electrode strained by up to 1%. The film is reconstructed at the face that the polarisation points towards, which can move a barrier by several tenths of an eV. It has doubts on a barrier that electrons in the film probably pin.", "HSE06's edges on r²SCAN+rVV10's line-up": 0.9}, {"member": "ZrO₂", "note": "Its cell has 80 Å², with an electrode strained by up to 2%. The film is reconstructed at the face that the polarisation points towards, which can move a barrier by several tenths of an eV. It has doubts on spin, carriers that may spill into the film in r²SCAN+rVV10 and a barrier that electrons in the film probably pin.", "HSE06's edges on r²SCAN+rVV10's line-up": 0.78}]}, {"quantity": "the electron barrier at the top electrode, with the polarisation pointing towards it, in eV", "methods_and_checks": ["Each is a shorted, periodic stack at 0 K, relaxed in r²SCAN+rVV10 in VASP from one domain, with interfaces that the learned potential PET-MAD proposed. The other methods are single points on that structure. The electrodes are strained onto the film, by amounts and in cells that can differ between members. An alloy is one ordered arrangement. A stack with an electrode of pure Fe, Co or Ni has collinear spin, and any other has no spin, even if it's magnetic. A barrier is the distance from the Fermi level to the film's band edge, extrapolated to its outermost cations along the straight line of the electrostatic potential at its middle's atoms, whose slope is the field. In a polar (001) fluorite that line is fitted with a tail from each face, which falls to 31% a plane, so its field is the one that the middle would have without the faces' distortions. These ideal interfaces miss our marks against measured ones, which are rough, oxidised and full of defects. Our 52 barriers with HSE06's edges are a mean of 0.6 eV (28%) off, counting three that we couldn't calculate as wholly wrong, and their changes between electrodes 0.47 eV (94%), with 71% of signs right. In GaN the Fermi level always came out too near the valence band, by up to 1.2 eV. In our own tests, HSE06 in the whole stack differed from its edges alone by a mean of 0.15 eV, and by up to 0.7 (25%). An electrode twice as thick moved two stacks' barriers by up to 0.07 eV (3%), and Quantum ESPRESSO matched VASP's PBEsol barriers to a mean of 0.01 eV (under 1%). Faces of nearly the same energy can have very different barriers, and the search can miss a lower one. Between HfO₂, Hf₀.₅Zr₀.₅O₂ and ZrO₂ on one electrode, beyond the usual shift between those films, 30% of the barriers differed by over 0.25 eV (14% of their mean), and the worst by 2.5 eV, which can reverse the change on switching. So such a difference may come from the face that was found, and not from the film or electrode."], "members": [{"member": "HfO₂", "note": "Its cell has 79 Å², with an electrode strained by up to 1%. The film is reconstructed at the face that the polarisation points towards, which can move a barrier by several tenths of an eV.", "r²SCAN+rVV10": 0.87, "PBEsol": 0.78, "LDA": 0.74, "RPBE": 0.84, "TASK": 1.14}, {"member": "Hf₀.₅Zr₀.₅O₂", "note": "Its cell has 79 Å², with an electrode strained by up to 1%. The film is reconstructed at the face that the polarisation points towards, which can move a barrier by several tenths of an eV. It has doubts on a barrier that electrons in the film probably pin.", "r²SCAN+rVV10": 0.48, "PBEsol": 0.43, "LDA": 0.42, "RPBE": 0.42, "TASK": 0.54}, {"member": "ZrO₂", "note": "Its cell has 80 Å², with an electrode strained by up to 2%. The film is reconstructed at the face that the polarisation points towards, which can move a barrier by several tenths of an eV. It has doubts on spin, carriers that may spill into the film in r²SCAN+rVV10 and a barrier that electrons in the film probably pin.", "r²SCAN+rVV10": 0.37, "PBEsol": 0.31, "LDA": 0.3, "RPBE": 0.31, "TASK": 0.42}], "agreement": {"margin": 0.05, "all methods": {"on_each_member's_sign": {"agree": 3, "disagree": 0}, "on_each_pair's_order": {"agree": 3, "disagree": 0}}, "PBEsol against r²SCAN+rVV10": {"on_each_member's_sign": {"agree": 3, "disagree": 0}, "on_each_pair's_order": {"agree": 3, "disagree": 0}, "mean_difference": -0.0667, "mean_absolute_difference_as_percent_of_the_mean_size": 11.6, "mean_absolute_difference_in_changes_between_members_as_percent_of_their_mean_size": 8.0}, "LDA against r²SCAN+rVV10": {"on_each_member's_sign": {"agree": 3, "disagree": 0}, "on_each_pair's_order": {"agree": 3, "disagree": 0}, "mean_difference": -0.0867, "mean_absolute_difference_as_percent_of_the_mean_size": 15.1, "mean_absolute_difference_in_changes_between_members_as_percent_of_their_mean_size": 14.0}, "RPBE against r²SCAN+rVV10": {"on_each_member's_sign": {"agree": 3, "disagree": 0}, "on_each_pair's_order": {"agree": 3, "disagree": 0}, "mean_difference": -0.05, "mean_absolute_difference_as_percent_of_the_mean_size": 8.7, "mean_absolute_difference_in_changes_between_members_as_percent_of_their_mean_size": 6.0}, "TASK against r²SCAN+rVV10": {"on_each_member's_sign": {"agree": 3, "disagree": 0}, "on_each_pair's_order": {"agree": 3, "disagree": 0}, "mean_difference": 0.127, "mean_absolute_difference_as_percent_of_the_mean_size": 22.1, "mean_absolute_difference_in_changes_between_members_as_percent_of_their_mean_size": 44.0}}}, {"quantity": "the electron barrier at the top electrode, with the polarisation pointing away from it, with HSE06's band edges, in eV", "methods_and_checks": ["Each is a shorted, periodic stack at 0 K, relaxed in r²SCAN+rVV10 in VASP from one domain, with interfaces that the learned potential PET-MAD proposed. The other methods are single points on that structure. The electrodes are strained onto the film, by amounts and in cells that can differ between members. An alloy is one ordered arrangement. A stack with an electrode of pure Fe, Co or Ni has collinear spin, and any other has no spin, even if it's magnetic. A barrier is the distance from the Fermi level to the film's band edge, extrapolated to its outermost cations along the straight line of the electrostatic potential at its middle's atoms, whose slope is the field. In a polar (001) fluorite that line is fitted with a tail from each face, which falls to 31% a plane, so its field is the one that the middle would have without the faces' distortions. The values with HSE06's edges are r²SCAN+rVV10's, moved by HSE06's shift of the edge in the film's bulk, so for one bulk their changes are r²SCAN+rVV10's own. These ideal interfaces miss our marks against measured ones, which are rough, oxidised and full of defects. Our 52 barriers with HSE06's edges are a mean of 0.6 eV (28%) off, counting three that we couldn't calculate as wholly wrong, and their changes between electrodes 0.47 eV (94%), with 71% of signs right. In GaN the Fermi level always came out too near the valence band, by up to 1.2 eV. In our own tests, HSE06 in the whole stack differed from its edges alone by a mean of 0.15 eV, and by up to 0.7 (25%). An electrode twice as thick moved two stacks' barriers by up to 0.07 eV (3%), and Quantum ESPRESSO matched VASP's PBEsol barriers to a mean of 0.01 eV (under 1%). Faces of nearly the same energy can have very different barriers, and the search can miss a lower one. Between HfO₂, Hf₀.₅Zr₀.₅O₂ and ZrO₂ on one electrode, beyond the usual shift between those films, 30% of the barriers differed by over 0.25 eV (14% of their mean), and the worst by 2.5 eV, which can reverse the change on switching. So such a difference may come from the face that was found, and not from the film or electrode."], "members": [{"member": "HfO₂", "note": "Its cell has 79 Å², with an electrode strained by up to 1%. The film is reconstructed at the face that the polarisation points towards, which can move a barrier by several tenths of an eV.", "HSE06's edges on r²SCAN+rVV10's line-up": 1.4}, {"member": "Hf₀.₅Zr₀.₅O₂", "note": "Its cell has 79 Å², with an electrode strained by up to 1%. The film is reconstructed at the face that the polarisation points towards, which can move a barrier by several tenths of an eV. It has doubts on a barrier that electrons in the film probably pin.", "HSE06's edges on r²SCAN+rVV10's line-up": 1.18}, {"member": "ZrO₂", "note": "Its cell has 80 Å², with an electrode strained by up to 2%. The film is reconstructed at the face that the polarisation points towards, which can move a barrier by several tenths of an eV. It has doubts on spin, carriers that may spill into the film in r²SCAN+rVV10 and a barrier that electrons in the film probably pin.", "HSE06's edges on r²SCAN+rVV10's line-up": 0.97}]}, {"quantity": "the electron barrier at the top electrode, with the polarisation pointing away from it, in eV", "methods_and_checks": ["Each is a shorted, periodic stack at 0 K, relaxed in r²SCAN+rVV10 in VASP from one domain, with interfaces that the learned potential PET-MAD proposed. The other methods are single points on that structure. The electrodes are strained onto the film, by amounts and in cells that can differ between members. An alloy is one ordered arrangement. A stack with an electrode of pure Fe, Co or Ni has collinear spin, and any other has no spin, even if it's magnetic. A barrier is the distance from the Fermi level to the film's band edge, extrapolated to its outermost cations along the straight line of the electrostatic potential at its middle's atoms, whose slope is the field. In a polar (001) fluorite that line is fitted with a tail from each face, which falls to 31% a plane, so its field is the one that the middle would have without the faces' distortions. These ideal interfaces miss our marks against measured ones, which are rough, oxidised and full of defects. Our 52 barriers with HSE06's edges are a mean of 0.6 eV (28%) off, counting three that we couldn't calculate as wholly wrong, and their changes between electrodes 0.47 eV (94%), with 71% of signs right. In GaN the Fermi level always came out too near the valence band, by up to 1.2 eV. In our own tests, HSE06 in the whole stack differed from its edges alone by a mean of 0.15 eV, and by up to 0.7 (25%). An electrode twice as thick moved two stacks' barriers by up to 0.07 eV (3%), and Quantum ESPRESSO matched VASP's PBEsol barriers to a mean of 0.01 eV (under 1%). Faces of nearly the same energy can have very different barriers, and the search can miss a lower one. Between HfO₂, Hf₀.₅Zr₀.₅O₂ and ZrO₂ on one electrode, beyond the usual shift between those films, 30% of the barriers differed by over 0.25 eV (14% of their mean), and the worst by 2.5 eV, which can reverse the change on switching. So such a difference may come from the face that was found, and not from the film or electrode."], "members": [{"member": "HfO₂", "note": "Its cell has 79 Å², with an electrode strained by up to 1%. The film is reconstructed at the face that the polarisation points towards, which can move a barrier by several tenths of an eV.", "r²SCAN+rVV10": 0.98, "PBEsol": 0.83, "LDA": 0.79, "RPBE": 0.93, "TASK": 1.34}, {"member": "Hf₀.₅Zr₀.₅O₂", "note": "Its cell has 79 Å², with an electrode strained by up to 1%. The film is reconstructed at the face that the polarisation points towards, which can move a barrier by several tenths of an eV. It has doubts on a barrier that electrons in the film probably pin.", "r²SCAN+rVV10": 0.75, "PBEsol": 0.65, "LDA": 0.64, "RPBE": 0.68, "TASK": 0.9}, {"member": "ZrO₂", "note": "Its cell has 80 Å², with an electrode strained by up to 2%. The film is reconstructed at the face that the polarisation points towards, which can move a barrier by several tenths of an eV. It has doubts on spin, carriers that may spill into the film in r²SCAN+rVV10 and a barrier that electrons in the film probably pin.", "r²SCAN+rVV10": 0.56, "PBEsol": 0.48, "LDA": 0.47, "RPBE": 0.49, "TASK": 0.68}], "agreement": {"margin": 0.05, "all methods": {"on_each_member's_sign": {"agree": 3, "disagree": 0}, "on_each_pair's_order": {"agree": 3, "disagree": 0}}, "PBEsol against r²SCAN+rVV10": {"on_each_member's_sign": {"agree": 3, "disagree": 0}, "on_each_pair's_order": {"agree": 3, "disagree": 0}, "mean_difference": -0.11, "mean_absolute_difference_as_percent_of_the_mean_size": 14.4, "mean_absolute_difference_in_changes_between_members_as_percent_of_their_mean_size": 16.7}, "LDA against r²SCAN+rVV10": {"on_each_member's_sign": {"agree": 3, "disagree": 0}, "on_each_pair's_order": {"agree": 3, "disagree": 0}, "mean_difference": -0.13, "mean_absolute_difference_as_percent_of_the_mean_size": 17.0, "mean_absolute_difference_in_changes_between_members_as_percent_of_their_mean_size": 23.8}, "RPBE against r²SCAN+rVV10": {"on_each_member's_sign": {"agree": 3, "disagree": 0}, "on_each_pair's_order": {"agree": 3, "disagree": 0}, "mean_difference": -0.0633, "mean_absolute_difference_as_percent_of_the_mean_size": 8.3, "mean_absolute_difference_in_changes_between_members_as_percent_of_their_mean_size": 4.8}, "TASK against r²SCAN+rVV10": {"on_each_member's_sign": {"agree": 3, "disagree": 0}, "on_each_pair's_order": {"agree": 3, "disagree": 0}, "mean_difference": 0.21, "mean_absolute_difference_as_percent_of_the_mean_size": 27.5, "mean_absolute_difference_in_changes_between_members_as_percent_of_their_mean_size": 57.1}}}, {"quantity": "the upward polarisation in the film's middle, as a share of the bulk's at the same strain, after relaxing from the upward state", "methods_and_checks": ["Each is a shorted, periodic stack at 0 K, relaxed in r²SCAN+rVV10 in VASP from one domain, with interfaces that the learned potential PET-MAD proposed. The other methods are single points on that structure. The electrodes are strained onto the film, by amounts and in cells that can differ between members. An alloy is one ordered arrangement. A stack with an electrode of pure Fe, Co or Ni has collinear spin, and any other has no spin, even if it's magnetic. The barriers' changes on switching also miss our mark. Eight are a mean of 0.7 eV (130%) from measured ones, which is worse than guessing no change. SrRuO₃'s screening length on BaTiO₃ is 2.1 and 3.4 times two measured ones. An electrode twice as thick moved two stacks' changes by 0.05 eV (14 and 10%). Faces of nearly the same energy can have very different barriers, and the search can miss a lower one. Between HfO₂, Hf₀.₅Zr₀.₅O₂ and ZrO₂ on one electrode, beyond the usual shift between those films, 30% of the barriers differed by over 0.25 eV (14% of their mean), and the worst by 2.5 eV, which can reverse the change on switching. So such a difference may come from the face that was found, and not from the film or electrode."], "members": [{"member": "HfO₂", "note": "Its cell has 79 Å², with an electrode strained by up to 1%. The film is reconstructed at the face that the polarisation points towards, which can move a barrier by several tenths of an eV.", "r²SCAN+rVV10": 0.95}, {"member": "Hf₀.₅Zr₀.₅O₂", "note": "Its cell has 79 Å², with an electrode strained by up to 1%. The film is reconstructed at the face that the polarisation points towards, which can move a barrier by several tenths of an eV. It has doubts on a barrier that electrons in the film probably pin.", "r²SCAN+rVV10": 0.92}, {"member": "ZrO₂", "note": "Its cell has 80 Å², with an electrode strained by up to 2%. The film is reconstructed at the face that the polarisation points towards, which can move a barrier by several tenths of an eV. It has doubts on spin, carriers that may spill into the film in r²SCAN+rVV10 and a barrier that electrons in the film probably pin.", "r²SCAN+rVV10": 0.89}]}, {"quantity": "the downward polarisation in the film's middle, as a share of the bulk's at the same strain, after relaxing from the downward state", "methods_and_checks": ["Each is a shorted, periodic stack at 0 K, relaxed in r²SCAN+rVV10 in VASP from one domain, with interfaces that the learned potential PET-MAD proposed. The other methods are single points on that structure. The electrodes are strained onto the film, by amounts and in cells that can differ between members. An alloy is one ordered arrangement. A stack with an electrode of pure Fe, Co or Ni has collinear spin, and any other has no spin, even if it's magnetic. The barriers' changes on switching also miss our mark. Eight are a mean of 0.7 eV (130%) from measured ones, which is worse than guessing no change. SrRuO₃'s screening length on BaTiO₃ is 2.1 and 3.4 times two measured ones. An electrode twice as thick moved two stacks' changes by 0.05 eV (14 and 10%). Faces of nearly the same energy can have very different barriers, and the search can miss a lower one. Between HfO₂, Hf₀.₅Zr₀.₅O₂ and ZrO₂ on one electrode, beyond the usual shift between those films, 30% of the barriers differed by over 0.25 eV (14% of their mean), and the worst by 2.5 eV, which can reverse the change on switching. So such a difference may come from the face that was found, and not from the film or electrode."], "members": [{"member": "HfO₂", "note": "Its cell has 79 Å², with an electrode strained by up to 1%. The film is reconstructed at the face that the polarisation points towards, which can move a barrier by several tenths of an eV.", "r²SCAN+rVV10": 1.04}, {"member": "Hf₀.₅Zr₀.₅O₂", "note": "Its cell has 79 Å², with an electrode strained by up to 1%. The film is reconstructed at the face that the polarisation points towards, which can move a barrier by several tenths of an eV. It has doubts on a barrier that electrons in the film probably pin.", "r²SCAN+rVV10": 0.94}, {"member": "ZrO₂", "note": "Its cell has 80 Å², with an electrode strained by up to 2%. The film is reconstructed at the face that the polarisation points towards, which can move a barrier by several tenths of an eV. It has doubts on spin, carriers that may spill into the film in r²SCAN+rVV10 and a barrier that electrons in the film probably pin.", "r²SCAN+rVV10": 0.93}]}, {"quantity": "the top electrode's electron barrier with the polarisation pointing away from it, less that with it pointing towards it, in eV", "methods_and_checks": ["Each is a shorted, periodic stack at 0 K, relaxed in r²SCAN+rVV10 in VASP from one domain, with interfaces that the learned potential PET-MAD proposed. The other methods are single points on that structure. The electrodes are strained onto the film, by amounts and in cells that can differ between members. An alloy is one ordered arrangement. A stack with an electrode of pure Fe, Co or Ni has collinear spin, and any other has no spin, even if it's magnetic. A barrier is the distance from the Fermi level to the film's band edge, extrapolated to its outermost cations along the straight line of the electrostatic potential at its middle's atoms, whose slope is the field. In a polar (001) fluorite that line is fitted with a tail from each face, which falls to 31% a plane, so its field is the one that the middle would have without the faces' distortions. A cubic electrode on a perovskite starts from one registry in both polarities, and otherwise each polarity has its own lowest interfaces. A change in their bonding can outweigh the imperfect screening, and reverse the sign. The barriers' changes on switching also miss our mark. Eight are a mean of 0.7 eV (130%) from measured ones, which is worse than guessing no change. SrRuO₃'s screening length on BaTiO₃ is 2.1 and 3.4 times two measured ones. An electrode twice as thick moved two stacks' changes by 0.05 eV (14 and 10%). Faces of nearly the same energy can have very different barriers, and the search can miss a lower one. Between HfO₂, Hf₀.₅Zr₀.₅O₂ and ZrO₂ on one electrode, beyond the usual shift between those films, 30% of the barriers differed by over 0.25 eV (14% of their mean), and the worst by 2.5 eV, which can reverse the change on switching. So such a difference may come from the face that was found, and not from the film or electrode."], "members": [{"member": "HfO₂", "note": "Its cell has 79 Å², with an electrode strained by up to 1%. The film is reconstructed at the face that the polarisation points towards, which can move a barrier by several tenths of an eV.", "r²SCAN+rVV10": 0.11, "PBEsol": 0.05, "LDA": 0.05, "RPBE": 0.08, "TASK": 0.2}, {"member": "Hf₀.₅Zr₀.₅O₂", "note": "Its cell has 79 Å², with an electrode strained by up to 1%. The film is reconstructed at the face that the polarisation points towards, which can move a barrier by several tenths of an eV. It has doubts on a barrier that electrons in the film probably pin.", "r²SCAN+rVV10": 0.28, "PBEsol": 0.22, "LDA": 0.23, "RPBE": 0.26, "TASK": 0.35}, {"member": "ZrO₂", "note": "Its cell has 80 Å², with an electrode strained by up to 2%. The film is reconstructed at the face that the polarisation points towards, which can move a barrier by several tenths of an eV. It has doubts on spin, carriers that may spill into the film in r²SCAN+rVV10 and a barrier that electrons in the film probably pin.", "r²SCAN+rVV10": 0.19, "PBEsol": 0.17, "LDA": 0.17, "RPBE": 0.18, "TASK": 0.26}], "agreement": {"margin": 0.05, "all methods": {"on_each_member's_sign": {"agree": 2, "disagree": 0, "too_close_to_tell": 1}, "on_each_pair's_order": {"agree": 2, "disagree": 0, "too_close_to_tell": 1}}, "PBEsol against r²SCAN+rVV10": {"on_each_member's_sign": {"agree": 2, "disagree": 0, "too_close_to_tell": 1}, "on_each_pair's_order": {"agree": 2, "disagree": 0, "too_close_to_tell": 1}, "mean_difference": -0.0467, "mean_absolute_difference_as_percent_of_the_mean_size": 24.1, "mean_absolute_difference_in_changes_between_members_as_percent_of_their_mean_size": 23.5}, "LDA against r²SCAN+rVV10": {"on_each_member's_sign": {"agree": 2, "disagree": 0, "too_close_to_tell": 1}, "on_each_pair's_order": {"agree": 3, "disagree": 0}, "mean_difference": -0.0433, "mean_absolute_difference_as_percent_of_the_mean_size": 22.4, "mean_absolute_difference_in_changes_between_members_as_percent_of_their_mean_size": 23.5}, "RPBE against r²SCAN+rVV10": {"on_each_member's_sign": {"agree": 3, "disagree": 0}, "on_each_pair's_order": {"agree": 3, "disagree": 0}, "mean_difference": -0.02, "mean_absolute_difference_as_percent_of_the_mean_size": 10.3, "mean_absolute_difference_in_changes_between_members_as_percent_of_their_mean_size": 11.8}, "TASK against r²SCAN+rVV10": {"on_each_member's_sign": {"agree": 3, "disagree": 0}, "on_each_pair's_order": {"agree": 3, "disagree": 0}, "mean_difference": 0.0767, "mean_absolute_difference_as_percent_of_the_mean_size": 39.7, "mean_absolute_difference_in_changes_between_members_as_percent_of_their_mean_size": 11.8}}}, {"quantity": "the top electrode's effective screening length, in Å", "methods_and_checks": ["Each is a shorted, periodic stack at 0 K, relaxed in r²SCAN+rVV10 in VASP from one domain, with interfaces that the learned potential PET-MAD proposed. The other methods are single points on that structure. The electrodes are strained onto the film, by amounts and in cells that can differ between members. An alloy is one ordered arrangement. A stack with an electrode of pure Fe, Co or Ni has collinear spin, and any other has no spin, even if it's magnetic. A barrier is the distance from the Fermi level to the film's band edge, extrapolated to its outermost cations along the straight line of the electrostatic potential at its middle's atoms, whose slope is the field. In a polar (001) fluorite that line is fitted with a tail from each face, which falls to 31% a plane, so its field is the one that the middle would have without the faces' distortions. The effective screening length is ε₀ times the barrier's change on switching, over the displacement field's. A cubic electrode on a perovskite starts from one registry in both polarities, and otherwise each polarity has its own lowest interfaces. A change in their bonding can outweigh the imperfect screening, and reverse the sign. The barriers' changes on switching also miss our mark. Eight are a mean of 0.7 eV (130%) from measured ones, which is worse than guessing no change. SrRuO₃'s screening length on BaTiO₃ is 2.1 and 3.4 times two measured ones. An electrode twice as thick moved two stacks' changes by 0.05 eV (14 and 10%). Faces of nearly the same energy can have very different barriers, and the search can miss a lower one. Between HfO₂, Hf₀.₅Zr₀.₅O₂ and ZrO₂ on one electrode, beyond the usual shift between those films, 30% of the barriers differed by over 0.25 eV (14% of their mean), and the worst by 2.5 eV, which can reverse the change on switching. So such a difference may come from the face that was found, and not from the film or electrode."], "members": [{"member": "HfO₂", "note": "Its cell has 79 Å², with an electrode strained by up to 1%. The film is reconstructed at the face that the polarisation points towards, which can move a barrier by several tenths of an eV.", "r²SCAN+rVV10": 0.009}, {"member": "Hf₀.₅Zr₀.₅O₂", "note": "Its cell has 79 Å², with an electrode strained by up to 1%. The film is reconstructed at the face that the polarisation points towards, which can move a barrier by several tenths of an eV. It has doubts on a barrier that electrons in the film probably pin.", "r²SCAN+rVV10": 0.025}, {"member": "ZrO₂", "note": "Its cell has 80 Å², with an electrode strained by up to 2%. The film is reconstructed at the face that the polarisation points towards, which can move a barrier by several tenths of an eV. It has doubts on spin, carriers that may spill into the film in r²SCAN+rVV10 and a barrier that electrons in the film probably pin.", "r²SCAN+rVV10": 0.018}]}, {"quantity": "the built-in voltage, as the top's electron barrier less the bottom's at no displacement field, in V", "methods_and_checks": ["Each is a shorted, periodic stack at 0 K, relaxed in r²SCAN+rVV10 in VASP from one domain, with interfaces that the learned potential PET-MAD proposed. The other methods are single points on that structure. The electrodes are strained onto the film, by amounts and in cells that can differ between members. An alloy is one ordered arrangement. A stack with an electrode of pure Fe, Co or Ni has collinear spin, and any other has no spin, even if it's magnetic. A barrier is the distance from the Fermi level to the film's band edge, extrapolated to its outermost cations along the straight line of the electrostatic potential at its middle's atoms, whose slope is the field. In a polar (001) fluorite that line is fitted with a tail from each face, which falls to 31% a plane, so its field is the one that the middle would have without the faces' distortions. The four built-in voltages that we checked against measurements were a mean of 1.3 V (about 190%) off, and two had the wrong sign. Faces of nearly the same energy can have very different barriers, and the search can miss a lower one. Between HfO₂, Hf₀.₅Zr₀.₅O₂ and ZrO₂ on one electrode, beyond the usual shift between those films, 30% of the barriers differed by over 0.25 eV (14% of their mean), and the worst by 2.5 eV, which can reverse the change on switching. So such a difference may come from the face that was found, and not from the film or electrode."], "members": [{"member": "HfO₂", "note": "Its cell has 79 Å², with an electrode strained by up to 1%. The film is reconstructed at the face that the polarisation points towards, which can move a barrier by several tenths of an eV.", "r²SCAN+rVV10": -0.28, "PBEsol": -0.21, "LDA": -0.21, "RPBE": -0.24, "TASK": -0.33}, {"member": "Hf₀.₅Zr₀.₅O₂", "note": "Its cell has 79 Å², with an electrode strained by up to 1%. The film is reconstructed at the face that the polarisation points towards, which can move a barrier by several tenths of an eV. It has doubts on a barrier that electrons in the film probably pin.", "r²SCAN+rVV10": -0.01, "PBEsol": 0.02, "LDA": 0.04, "RPBE": 0.02, "TASK": -0.07}, {"member": "ZrO₂", "note": "Its cell has 80 Å², with an electrode strained by up to 2%. The film is reconstructed at the face that the polarisation points towards, which can move a barrier by several tenths of an eV. It has doubts on spin, carriers that may spill into the film in r²SCAN+rVV10 and a barrier that electrons in the film probably pin.", "r²SCAN+rVV10": -0.11, "PBEsol": -0.12, "LDA": -0.12, "RPBE": -0.11, "TASK": -0.06}], "agreement": {"margin": 0.05, "all methods": {"on_each_member's_sign": {"agree": 2, "disagree": 0, "too_close_to_tell": 1}, "on_each_pair's_order": {"agree": 2, "disagree": 0, "too_close_to_tell": 1}}, "PBEsol against r²SCAN+rVV10": {"on_each_member's_sign": {"agree": 2, "disagree": 0, "too_close_to_tell": 1}, "on_each_pair's_order": {"agree": 3, "disagree": 0}, "mean_difference": 0.03, "mean_absolute_difference_as_percent_of_the_mean_size": 27.5, "mean_absolute_difference_in_changes_between_members_as_percent_of_their_mean_size": 29.6}, "LDA against r²SCAN+rVV10": {"on_each_member's_sign": {"agree": 2, "disagree": 0, "too_close_to_tell": 1}, "on_each_pair's_order": {"agree": 3, "disagree": 0}, "mean_difference": 0.0367, "mean_absolute_difference_as_percent_of_the_mean_size": 32.5, "mean_absolute_difference_in_changes_between_members_as_percent_of_their_mean_size": 29.6}, "RPBE against r²SCAN+rVV10": {"on_each_member's_sign": {"agree": 2, "disagree": 0, "too_close_to_tell": 1}, "on_each_pair's_order": {"agree": 3, "disagree": 0}, "mean_difference": 0.0233, "mean_absolute_difference_as_percent_of_the_mean_size": 17.5, "mean_absolute_difference_in_changes_between_members_as_percent_of_their_mean_size": 14.8}, "TASK against r²SCAN+rVV10": {"on_each_member's_sign": {"agree": 2, "disagree": 0, "too_close_to_tell": 1}, "on_each_pair's_order": {"agree": 2, "disagree": 0, "too_close_to_tell": 1}, "mean_difference": -0.02, "mean_absolute_difference_as_percent_of_the_mean_size": 40.0, "mean_absolute_difference_in_changes_between_members_as_percent_of_their_mean_size": 40.7}}}, {"quantity": "the energy polarised upwards less downwards, in J/m²", "methods_and_checks": ["Each is a shorted, periodic stack at 0 K, relaxed in r²SCAN+rVV10 in VASP from one domain, with interfaces that the learned potential PET-MAD proposed. The other methods are single points on that structure. The electrodes are strained onto the film, by amounts and in cells that can differ between members. An alloy is one ordered arrangement. A stack with an electrode of pure Fe, Co or Ni has collinear spin, and any other has no spin, even if it's magnetic. These energies have no measured values to be checked against. Faces of nearly the same energy can have very different barriers, and the search can miss a lower one. Between HfO₂, Hf₀.₅Zr₀.₅O₂ and ZrO₂ on one electrode, beyond the usual shift between those films, 30% of the barriers differed by over 0.25 eV (14% of their mean), and the worst by 2.5 eV, which can reverse the change on switching. So such a difference may come from the face that was found, and not from the film or electrode."], "members": [{"member": "HfO₂", "note": "Its cell has 79 Å², with an electrode strained by up to 1%. The film is reconstructed at the face that the polarisation points towards, which can move a barrier by several tenths of an eV.", "r²SCAN+rVV10": 0.06, "PBEsol": 0.0, "LDA": -0.06, "RPBE": 0.11}, {"member": "Hf₀.₅Zr₀.₅O₂", "note": "Its cell has 79 Å², with an electrode strained by up to 1%. The film is reconstructed at the face that the polarisation points towards, which can move a barrier by several tenths of an eV. It has doubts on a barrier that electrons in the film probably pin.", "r²SCAN+rVV10": 0.16, "PBEsol": 0.17, "LDA": 0.21, "RPBE": 0.09}, {"member": "ZrO₂", "note": "Its cell has 80 Å², with an electrode strained by up to 2%. The film is reconstructed at the face that the polarisation points towards, which can move a barrier by several tenths of an eV. It has doubts on spin, carriers that may spill into the film in r²SCAN+rVV10 and a barrier that electrons in the film probably pin.", "r²SCAN+rVV10": -0.05, "PBEsol": -0.07, "LDA": -0.07, "RPBE": -0.05}], "agreement": {"margin": 0.03, "all methods": {"on_each_member's_sign": {"agree": 2, "disagree": 1}, "on_each_pair's_order": {"agree": 1, "disagree": 0, "too_close_to_tell": 2}}, "PBEsol against r²SCAN+rVV10": {"on_each_member's_sign": {"agree": 2, "disagree": 0, "too_close_to_tell": 1}, "on_each_pair's_order": {"agree": 3, "disagree": 0}, "mean_difference": -0.0233, "mean_absolute_difference_as_percent_of_the_mean_size": 33.3, "mean_absolute_difference_in_changes_between_members_as_percent_of_their_mean_size": 33.3}, "LDA against r²SCAN+rVV10": {"on_each_member's_sign": {"agree": 2, "disagree": 1}, "on_each_pair's_order": {"agree": 2, "disagree": 0, "too_close_to_tell": 1}, "mean_difference": -0.03, "mean_absolute_difference_as_percent_of_the_mean_size": 70.4, "mean_absolute_difference_in_changes_between_members_as_percent_of_their_mean_size": 81.0}, "RPBE against r²SCAN+rVV10": {"on_each_member's_sign": {"agree": 3, "disagree": 0}, "on_each_pair's_order": {"agree": 2, "disagree": 0, "too_close_to_tell": 1}, "mean_difference": -0.00667, "mean_absolute_difference_as_percent_of_the_mean_size": 44.4, "mean_absolute_difference_in_changes_between_members_as_percent_of_their_mean_size": 57.1}}}, {"quantity": "the energy of the change, with the film polarised upwards, in eV for each atom or OH added, removed or replaced, against the gases' molecules", "methods_and_checks": ["Each is a shorted, periodic stack at 0 K, relaxed in r²SCAN+rVV10 in VASP from one domain, with interfaces that the learned potential PET-MAD proposed. The other methods are single points on that structure. The electrodes are strained onto the film, by amounts and in cells that can differ between members. An alloy is one ordered arrangement. A stack with an electrode of pure Fe, Co or Ni has collinear spin, and any other has no spin, even if it's magnetic. These energies have no measured values to be checked against. Faces of nearly the same energy can have very different barriers, and the search can miss a lower one. Between HfO₂, Hf₀.₅Zr₀.₅O₂ and ZrO₂ on one electrode, beyond the usual shift between those films, 30% of the barriers differed by over 0.25 eV (14% of their mean), and the worst by 2.5 eV, which can reverse the change on switching. So such a difference may come from the face that was found, and not from the film or electrode."], "members": [{"member": "HfO₂", "note": "Its cell has 79 Å², with an electrode strained by up to 1%. The film is reconstructed at the face that the polarisation points towards, which can move a barrier by several tenths of an eV.", "r²SCAN+rVV10": -5.71, "PBEsol": -5.42, "LDA": -6.03, "RPBE": -4.67}, {"member": "Hf₀.₅Zr₀.₅O₂", "note": "Its cell has 79 Å², with an electrode strained by up to 1%. The film is reconstructed at the face that the polarisation points towards, which can move a barrier by several tenths of an eV. It has doubts on a barrier that electrons in the film probably pin.", "r²SCAN+rVV10": -5.46, "PBEsol": -5.07, "LDA": -5.53, "RPBE": -4.65}, {"member": "ZrO₂", "note": "Its cell has 80 Å², with an electrode strained by up to 2%. The film is reconstructed at the face that the polarisation points towards, which can move a barrier by several tenths of an eV. It has doubts on spin, carriers that may spill into the film in r²SCAN+rVV10 and a barrier that electrons in the film probably pin.", "r²SCAN+rVV10": -5.81, "PBEsol": -5.46, "LDA": -5.97, "RPBE": -4.88}], "agreement": {"margin": 0.05, "all methods": {"on_each_member's_sign": {"agree": 3, "disagree": 0}, "on_each_pair's_order": {"agree": 1, "disagree": 1, "too_close_to_tell": 1}}, "PBEsol against r²SCAN+rVV10": {"on_each_member's_sign": {"agree": 3, "disagree": 0}, "on_each_pair's_order": {"agree": 2, "disagree": 0, "too_close_to_tell": 1}, "mean_difference": 0.343, "mean_absolute_difference_as_percent_of_the_mean_size": 6.1, "mean_absolute_difference_in_changes_between_members_as_percent_of_their_mean_size": 28.6}, "LDA against r²SCAN+rVV10": {"on_each_member's_sign": {"agree": 3, "disagree": 0}, "on_each_pair's_order": {"agree": 2, "disagree": 1}, "mean_difference": -0.183, "mean_absolute_difference_as_percent_of_the_mean_size": 3.2, "mean_absolute_difference_in_changes_between_members_as_percent_of_their_mean_size": 71.4}, "RPBE against r²SCAN+rVV10": {"on_each_member's_sign": {"agree": 3, "disagree": 0}, "on_each_pair's_order": {"agree": 2, "disagree": 0, "too_close_to_tell": 1}, "mean_difference": 0.927, "mean_absolute_difference_as_percent_of_the_mean_size": 16.4, "mean_absolute_difference_in_changes_between_members_as_percent_of_their_mean_size": 65.7}}}, {"quantity": "the energy of the change, with the film polarised downwards, in eV for each atom or OH added, removed or replaced, against the gases' molecules", "methods_and_checks": ["Each is a shorted, periodic stack at 0 K, relaxed in r²SCAN+rVV10 in VASP from one domain, with interfaces that the learned potential PET-MAD proposed. The other methods are single points on that structure. The electrodes are strained onto the film, by amounts and in cells that can differ between members. An alloy is one ordered arrangement. A stack with an electrode of pure Fe, Co or Ni has collinear spin, and any other has no spin, even if it's magnetic. These energies have no measured values to be checked against. Faces of nearly the same energy can have very different barriers, and the search can miss a lower one. Between HfO₂, Hf₀.₅Zr₀.₅O₂ and ZrO₂ on one electrode, beyond the usual shift between those films, 30% of the barriers differed by over 0.25 eV (14% of their mean), and the worst by 2.5 eV, which can reverse the change on switching. So such a difference may come from the face that was found, and not from the film or electrode."], "members": [{"member": "HfO₂", "note": "Its cell has 79 Å², with an electrode strained by up to 1%. The film is reconstructed at the face that the polarisation points towards, which can move a barrier by several tenths of an eV.", "r²SCAN+rVV10": -5.82, "PBEsol": -5.42, "LDA": -5.93, "RPBE": -4.86}, {"member": "Hf₀.₅Zr₀.₅O₂", "note": "Its cell has 79 Å², with an electrode strained by up to 1%. The film is reconstructed at the face that the polarisation points towards, which can move a barrier by several tenths of an eV. It has doubts on a barrier that electrons in the film probably pin.", "r²SCAN+rVV10": -5.72, "PBEsol": -5.35, "LDA": -5.86, "RPBE": -4.79}, {"member": "ZrO₂", "note": "Its cell has 80 Å², with an electrode strained by up to 2%. The film is reconstructed at the face that the polarisation points towards, which can move a barrier by several tenths of an eV. It has doubts on spin, carriers that may spill into the film in r²SCAN+rVV10 and a barrier that electrons in the film probably pin.", "r²SCAN+rVV10": -5.72, "PBEsol": -5.34, "LDA": -5.86, "RPBE": -4.79}], "agreement": {"margin": 0.05, "all methods": {"on_each_member's_sign": {"agree": 3, "disagree": 0}, "on_each_pair's_order": {"agree": 2, "disagree": 0, "too_close_to_tell": 1}}, "PBEsol against r²SCAN+rVV10": {"on_each_member's_sign": {"agree": 3, "disagree": 0}, "on_each_pair's_order": {"agree": 2, "disagree": 0, "too_close_to_tell": 1}, "mean_difference": 0.383, "mean_absolute_difference_as_percent_of_the_mean_size": 6.7, "mean_absolute_difference_in_changes_between_members_as_percent_of_their_mean_size": 30.0}, "LDA against r²SCAN+rVV10": {"on_each_member's_sign": {"agree": 3, "disagree": 0}, "on_each_pair's_order": {"agree": 2, "disagree": 0, "too_close_to_tell": 1}, "mean_difference": -0.13, "mean_absolute_difference_as_percent_of_the_mean_size": 2.3, "mean_absolute_difference_in_changes_between_members_as_percent_of_their_mean_size": 30.0}, "RPBE against r²SCAN+rVV10": {"on_each_member's_sign": {"agree": 3, "disagree": 0}, "on_each_pair's_order": {"agree": 2, "disagree": 0, "too_close_to_tell": 1}, "mean_difference": 0.94, "mean_absolute_difference_as_percent_of_the_mean_size": 16.3, "mean_absolute_difference_in_changes_between_members_as_percent_of_their_mean_size": 30.0}}}]}